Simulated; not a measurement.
{"formula": "Ce3Al", "space_group": "P6_3/mmc", "property": "magnetic ground state among collinear orders", "method": {"name": "r²SCAN", "program": "dft", "known_error": "On compounds of Ce, Yb and the actinides in our tests, it told rightly whether a magnet has a net moment or is an antiferromagnet in 29 of 41, and gave moments to 30 of 43 that have no magnetic order. Its competing phases and elements may have used any of our builds. Put on one zero, their energies agreed within 0.13 meV per atom in nine of ten, but about one magnetic run in fifty ended in another state."}, "notes": ["The moments are spins alone, and a site's is that within a sphere whose radius is about 0.4 of its atom's shortest bond.", "A real form can lie above another if it is made at high pressure or temperature. DFT can also misrank two forms, as r²SCAN puts rutile above anatase, and hcp Co above bcc.", "r²SCAN leaves the 4f electron of trivalent Ce at the Fermi level, which can make an insulator a metal. A partly filled 4f shell has several states in r²SCAN, and a calculation can end in one that is up to 0.1 eV per atom above the lowest.", "r²SCAN can give a metal moments that are too large, or that the real one lacks, and can choose the wrong order.", "The moment on Ce is the spin alone, without the orbital moment, which opposes the spin and is usually larger."], "caution": "Some of these results are doubtful; see the notes after them.", "structure": {"cell": {"a": 6.764, "c": 5.336}, "sites": [["Ce", "6h", 0.8164, 0.6328, 0.25], ["Al", "2c", "1/3", "2/3", 0.25]], "relaxed_in": "r²SCAN", "starting_structure": "a measured one from the Crystallography Open Database"}, "values": {"magnetic_order": "antiferromagnetic", "kind_of_order_is_decided_in_this_method": false, "net_moment_μB_per_formula_unit": 0.0, "site_moments_μB": {"Ce": [0.78, -0.78]}, "list_of_orders": [{"order": "the ground state's order (spins opposed in none of the Ce–Ce pairs at 3.08 Å, half at 3.41 Å and none at 3.68 Å)", "energy_meV_per_magnetic_atom": -0.3}, {"order": "parallel spins", "energy_meV_per_magnetic_atom": 0}, {"order": "spins opposed in none of the Ce–Ce pairs at 3.08 Å, half at 3.41 Å and 2/3 at 3.68 Å", "energy_meV_per_magnetic_atom": 3.4}, {"order": "spins opposed in none of the Ce–Ce pairs at 3.08 Å, 1/3 at 3.41 Å and 2/3 at 3.68 Å", "energy_meV_per_magnetic_atom": 11.1}]}, "ground_state": {"method": "r²SCAN", "program": "dft", "energy_above_hull_meV_per_atom": 17}, "notes_on_the_results": {"notes": ["By their coarse meshes of k-points, the list's energies can be several meV off.", "Its volume ends 10% smaller than in the measured structure from which it began, which is beyond the usual error.", "The crystal lies 17 meV per atom above another structure of this formula, one from the Materials Project in space group Pm-3m.", "The magnetic order is undecided, since the lowest states are too close to rank with confidence. One of them has a net moment of 3.2 μB per formula unit, and the values are for another. Spins are parallel out to 3.04 Å, and opposed in half of the Ce–Ce pairs at 3.43 Å and in none at 3.73 Å. The spins form (001) layers 2.7 Å apart, two up and two down.", "This is the lowest state found from 15 collinear starts. The list's distances and energies, per Ce, are from rougher runs with fewer k-points, on the structure relaxed from parallel spins. With the two compared states relaxed and with the full k-points, this state lies 1.3 meV per Ce below parallel spins. The list leaves out further states, from +12.2 up."]}}